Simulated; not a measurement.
{"formula": "Zn5Ga2Al12", "space_group": "Immm", "property": "optical response and colour of a metal", "method": {"name": "r²SCAN", "program": "dft", "known_error": "In our tests on 21 metals, its reflectance near 633 nm missed the measured one by 4 percentage points in the median, but by 19 to 28 in copper, TiN and AuAl₂, and in an earlier test by 38 in VN."}, "notes": ["The spectrum is that of independent particles, without local fields or spin–orbit coupling. The free electrons' damping isn't calculated, but taken as 0.1 eV. The transitions between bands are smeared by 0.1 eV, and their lifetimes, which would smooth peaks and dips, are left out.", "A reflectance is a flat surface's at normal incidence, and the colour is that of its mirror reflection in daylight. They and ε are means over polarisations. The film is free-standing and has that mean ε, and the sunlight is AM1.5G. The sphere is far smaller than the wavelength, and a value for a range is a mean over photon energy. The dip is the lowest clear local minimum from 390 to 750 nm, and its place is only rough.", "The lowest plasmon is taken as the first energy at which ε₁ rises through zero with an ε₂ under 2, or under 5 if that zero is sharp. The strongest peak of energy loss can lie far higher. Over 8 eV ε₁ often grazes zero, so the plasmon can be many eV wide, and another zero could have counted. Its energy hasn't been tested against measurement."], "values": {"unscreened_plasma_energy_of_free_electrons_eV": 8.89, "least_unscreened_plasma_energy_over_polarisations_eV": 8.59, "polarisation_of_plasmon_and_onset": "none, as they are those of the mean ε", "lowest_plasmon_eV": 14.94, "interband_onset_eV": null, "reflectance_percent": {"450 nm": 87, "550 nm": 84, "633 nm": 78, "650 nm": 77}, "permittivity_at_633_nm": {"ε1": -31, "ε2": 43}, "dip_in_reflectance": {"wavelength_nm": 690, "reflectance_percent": 75}, "interband_ε2": {"0.5 eV": 194, "0.75 eV": 81, "1 eV": 42, "1.25 eV": 26, "1.5 eV": 21, "2 eV": 42, "3 eV": 9.4, "5 eV": 1.5}, "plasmonic_quality_−ε1/ε2_at_633_nm": 0.71, "colour_CIELAB": {"L*": 93, "a*": -2, "b*": -3, "C*": 3}, "sunlight_absorbed_by_an_opaque_piece_percent": 13, "daylight_through_a_10_nm_film_percent": 7, "width_of_hyperbolic_range_eV": 0.0, "absorption_of_a_small_sphere_in_water_um2_per_um3": {"400 to 700 nm": 4.0, "700 to 1350 nm": 1.4}, "mean_interband_ε2_from_800_to_2500_nm": 59}, "structure": {"cell": {"a": 3.955, "b": 7.935, "c": 19.7}, "sites": [["Zn", "2a", 0, 0, 0], ["Zn", "4i", 0, 0, 0.1997], ["Zn", "4j", 0.5, 0, 0.3008], ["Ga", "4h", 0, 0.2349, 0.5], ["Al", "4i", 0, 0, 0.4014], ["Al", "4j", 0.5, 0, 0.0985], ["Al", "8l", 0, 0.2513, 0.0981], ["Al", "8l", 0, 0.2513, 0.2997]], "relaxed_in": "r²SCAN", "starting_structure": "a calculated one from the Alexandria database"}, "ground_state": {"method": "r²SCAN", "program": "dft", "energy_above_hull_meV_per_atom": 72, "magnetic_order": "none"}, "notes_on_the_results": {"notes": ["The free electrons' plasma energy is 8.89 eV (9.3 along a, 8.6 along b and 8.7 along c). With the transitions between bands, the lowest plasmon lies at 14.94 eV, where the mean ε₁ rises through zero and ε₂, with the free electrons' part, is 0.23.", "Up to 8 eV, the mean ε₂ of the transitions between bands has a local peak of 42 at 2.0 eV. It is already over 1 at 0.3 eV, the lowest energy that is looked at, so no onset is given. A clear window, in which it stays under 1 just above the plasmon, is looked for only where the plasmon lies under 5 eV.", "At 633 nm, depending on the polarisation, it reflects 73% along a, 78% along b and 83% along c, a contrast of 10 points.", "Between 0.5 and 5 eV, a small sphere of it in water absorbs with its most prominent peak at 1.76 eV, where its cross-section for each volume is 4.3 μm² per μm³ and ε is −19 + 26i for the polarisation that absorbs most. By 5 eV that cross-section has risen further, to 30. The sphere's plasmon needs ε₁ near −3.5 and a small ε₂."]}, "run_times": {"this_property": ["r²SCAN single point with independent-particle optics (19 atoms, 240 k-points, 120-point k-mesh for the optics, 158 bands, k·p interpolation between the k-points): 85 s on 16 vCPUs (AMD EPYC)."]}}